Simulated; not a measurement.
{"property": "adsorption energy", "adsorbate": "MeCHO", "adsorbate_name": "acetaldehyde", "adsorbate_formula": "C2H4O", "surface": "dried amorphous SiO₂, with strained, exposed Si and 1.4 free OH per nm²", "series": ["Adsorption of aldehydes and ketones on dried amorphous SiO₂, with strained, exposed Si and 1.4 free OH per nm², changing the groups on the carbonyl", "Adsorption of MeCHO on amorphous SiO₂, changing how the surface is ended"], "definition": "The energy of the slab with one adsorbate, less those of the relaxed clean slab and the free adsorbate, so that a negative one means binding. It has no zero-point, thermal or spin–orbit term.", "method": "Plane-wave PAW DFT, with a dipole correction and Gaussian smearing of 0.01 eV, extrapolated to none. r²SCAN+rVV10 relaxed the slabs at a cutoff of 570 eV with the Γ point. rev-vdW-DF2, RPBE-D3, HSE06-D3 and ωB97M-V are self-consistent single points on those structures, at 510 eV (570 for ωB97M-V). D3 is the dftd3 library's, with zero damping for RPBE and Becke–Johnson damping for HSE06. The free adsorbate is in a box, at Γ. The DFT code's cutoffs are the middle of a smooth edge, and its single points have its search for lower electronic states. The slab's runs have no spin, and that with the adsorbate was tested for a magnetic state.", "slab": "The slab was cut from a glass that the learned potential PET-MAD-S 1.6 quenched from the melt, and that r²SCAN+rVV10 relaxed to zero stress. Its lower part is held, and the cut bonds there are capped with H or OH. That potential chose which silanols to condense, and annealed the top, and r²SCAN+rVV10 then chose among several forms. Its cell has 58 O, 29 Si and 8 H, and one adsorbate on one side, which is 0.69 per nm².", "search": "The learned potential PET-MAD with D3 proposed poses from 80 starts and 48 further moves, and a second search proposed other sites for a product. DFT took a few steps in 13 trials, and went on to relax 7. The search was for the whole molecule, and didn't look for its reactions, whose products may lie much lower. Starts were put in contact, so a barrier may lie between the gas and a structure here.", "known_errors": "Against 14 measured energies of small molecules on hydroxylated silica, r²SCAN+rVV10 failed our check. It missed them by 0.51 eV on average (95% of their mean), mostly binding too strongly, and changes between like cases by 0.30 eV (326%). The other methods' errors in the energies were 83% in rev-vdW-DF2, 78% in RPBE-D3, 101% in HSE06-D3 and 93% in ωB97M-V. All but one of those cases set a powder against the best site of a small patch of glass, which has deep hollows and strained Si. They leave out additions across a Si–O bond, by a rule made after the first results. On quartz, the one crystal, r²SCAN+rVV10's error was 5%. In 76 adsorptions of molecules on silicon and, less often, its oxide and nitride, mostly weak ones, the mean differences from our values corrected to CCSD(T) were 8% (0.05 eV) for r²SCAN+rVV10, 10% for rev-vdW-DF2, 12% for ωB97M-V, 15% for RPBE-D3 and 17% for HSE06-D3. In 70 random cases, two searches that were at least as thorough as this one differed by over 0.05 eV in five (by up to 1.2 eV, or about 50%), and in a sixth only one of them found a minimum with the molecule whole. So a lower structure is missed in a few per cent or more. In 25 cases, 1.3 to 2 times the area moved the energy by 0.02 eV on average (1%), and 0.19 at most. In 27 cases on nine crystalline faces, a slab half as thick again moved it by 0.01 eV on average (1%) and 0.08 at most, but on rutile TiO₂(110) the thickness moved it by up to 0.3 eV (12%). ", "notes": ["This is one patch of 1.5 nm² of one glass, whose sites differ from each other and from other patches'. It has strained small rings, and hollows about 5 Å deep. Its two silanols are a vicinal pair, with no hydrogen bond. One top Si is strongly flattened, and may be unusually reactive.", "The energies here count from a higher, metastable form."], "lower_product_from_another_start": {"about": "So in r²SCAN+rVV10 the whole adsorbate is at best metastable. The barrier to this wasn't calculated and may be high, and other products may lie lower.", "binding": "Its O is bonded to 1 Si of the surface; 1 of its C is bonded to 1 O of the surface. It has gone into one of the slab's bonds. Within the slab 1 Si–O bond opened."}, "in_r²SCAN+rVV10": {"geometry": {"about": "A bond here is a distance within 0.4 Å of the sum of two covalent radii, or 0.3 Å with H.", "binding": "Its O is bonded to 1 Si of the surface.", "bonds_to_the_surface": {"adsorbate O (which had bonds to 1 C) to surface Si (which had bonds to 4 O)": {"ang": [1.84], "bond_index_ICOBI": [0.44]}}, "height_of_its_lowest_O_over_the_outermost_O_ang": 0.35, "its_most_changed_bonds_free_and_adsorbed_ang": {"C–O": [[1.203, 1.238]], "C–C": [[1.495, 1.461]], "C–H": [[1.087, 1.104], [1.114, 1.097], [1.093, 1.085], [1.093, 1.092]]}, "largest_move_in_the_slab_but_for_H_ang": {"O": 0.35}, "shortest_distance_to_its_periodic_images_ang": 9.08}, "parts_of_the_energy_eV": {"straining_the_slab": 0.89, "straining_the_adsorbate": 0.11, "joining_the_two_in_those_shapes": -2.25}, "rVV10's_term_within_the_whole_eV": -0.22, "bader_charges_e": {"net_on_the_adsorbate's_atoms": 0.03, "at_its_closest_bonds_before_and_after": {"adsorbate O (which had bonds to 1 C)": [-1.17, -1.29], "surface Si (which had bonds to 4 O)": [3.31, 3.34]}}, "dipole_of_the_free_adsorbate_debye": 2.85, "shift_of_the_vacuum_level_on_adsorption_eV": -1.02, "other_relaxed_structures": [{"binding": "Its O is bonded to 1 Si of the surface.", "closest_bonds": ["adsorbate O (which had bonds to 1 C) to surface Si (which had bonds to 4 O), 1.86 Å"], "energy_from_the_same_zero_eV": -1.21}, {"binding": "No atom of it is within bonding distance of the surface. It accepts 1 hydrogen bond.", "energy_from_the_same_zero_eV": -0.7}], "structure": {"about": "In Å, from the slab's nearest atom, with z along the outward normal.", "cell_ang": [[12.048, 0.0, 0.0], [-0.184, 12.041, 0.0], [0.0, 0.0, 31.0]], "adsorbate": ["C 0.23 -2.58 2.05", "C 0.75 -1.26 2.38", "O 0.70 -0.23 1.69", "H 1.10 -3.19 1.77", "H -0.48 -2.59 1.23", "H -0.17 -3.05 2.96", "H 1.27 -1.14 3.33"], "nearest_atoms_of_the_slab": ["Si 0.00 0.00 0.00", "O -1.51 -0.84 0.12", "O -0.70 1.44 0.59", "O 0.96 -1.37 -0.47", "O 2.88 -4.73 0.97", "O 1.01 0.99 -0.92", "O 3.09 -3.02 -0.89", "O -1.80 -5.65 1.19", "Si 2.17 -6.19 0.55", "O 0.57 -6.44 0.74", "Si 4.03 -3.97 0.02", "O -1.15 -2.16 -2.29", "Si -3.12 -0.45 -0.07", "Si 2.14 -1.84 -1.49", "H -2.76 -5.66 1.11"]}}, "orbital_levels_from_the_vacuum_eV": {"about": "A thin slab's edges differ from a thick crystal's, and may be those of either face. An empty level within 1.2 eV of the vacuum is left out.", "r²SCAN+rVV10": {"clean_slab_over_the_whole_zone": {"highest_filled": -8.0, "lowest_empty": -2.19}, "free_adsorbate": {"highest_filled": -6.19, "lowest_empty": -1.66}, "with_the_adsorbate_on_the_mesh": {"highest_filled": -6.59, "lowest_empty": -3.48, "shares_of_those_on_the_adsorbate": [0.0, 0.97]}}, "HSE06": {"clean_slab_over_the_whole_zone": {"highest_filled": -8.93, "lowest_empty": -2.01}, "free_adsorbate": {"highest_filled": -7.13}, "with_the_adsorbate_on_the_mesh": {"highest_filled": -7.48, "lowest_empty": -2.98, "shares_of_those_on_the_adsorbate": [0.0, 0.97]}}}, "runs_below": "They are those on the slab with its adsorbate, and any that ran out of memory. The references' had like inputs, and are left out with their warnings. The first steps were stopped after six on purpose, which the DFT code can call a failure.", "run_times": ["search for poses with the learned potential PET-MAD-S 1.6.0 and D3 (102 atoms): 1,340 s on 16 vCPUs (AMD EPYC).", "r²SCAN+rVV10 first steps from several poses in the DFT code, 4 runs (102 atoms): 224 to 810 s each on 8 vCPUs (AMD EPYC, Intel Xeon).", "r²SCAN+rVV10 relaxation, 5 runs (102 atoms): 59 to 318 s each on 8 vCPUs (AMD EPYC, Intel Xeon).", "relaxations with a learned potential, and not DFT (102 atoms): 35 s on one shared H100.", "r²SCAN+rVV10 single point, 4 runs (102 atoms): 74 to 122 s each on 8 vCPUs (AMD EPYC).", "rev-vdW-DF2 and RPBE single points, 2 runs (102 atoms): 28 to 72 s each on 8 vCPUs (AMD EPYC, Intel Xeon).", "HSE06 single point, 2 runs (102 atoms): 490 to 513 s each on 8 vCPUs (Intel Xeon).", "ωB97M-V single point, 2 runs (102 atoms): 1,161 to 1,293 s each on 8 vCPUs (Intel Xeon)."]}